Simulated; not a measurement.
{"formula": "SrF2", "space_group": "Fm-3m", "property": "the optical frequencies, with the atoms that move in each", "method": {"name": "lattice dynamics at Γ, starting from the crystal as relaxed in B3LYP", "program": "our DFT code", "run_in": "B3LYP", "as_run": ["Our DFT code calculated the vibrations at Γ by perturbation theory in B3LYP, for the relaxed crystal."], "in_general": "The harmonic frequencies at the zone centre of the primitive cell are calculated in the ground state's own method and magnetic order, for a metal or an insulator. They leave out the longitudinal shift, anharmonicity and the rest of the zone, so they can't show that a crystal is stable. Against 15 or more crystals' measurements, r²SCAN's and HSE06's highest frequency was typically 2 or 3% off, more if soft. Our DFT code gives the force constants, or VASP the forces on displaced atoms, from which our own scripts take them. The scripts impose the crystal's symmetry and the acoustic sum rule, and find the modes."}, "notes": ["Our DFT code calculated the vibrations at Γ by perturbation theory in B3LYP, for the relaxed crystal."], "values": {"lowest_optical_vibration_at_Γ_in_cm⁻¹": 204, "highest_vibration_at_Γ_without_the_longitudinal_shift_in_cm⁻¹": 277}, "structure": {"cell": {"a": 5.853}, "sites": [["Sr", "4a", 0, 0, 0], ["F", "8c", 0.25, 0.25, 0.25]], "relaxed_in": "B3LYP", "starting_structure": "a measured one from the Crystallography Open Database"}, "notes_on_the_results": {"notes": ["Optical vibrations at Γ in cm⁻¹, each with the element that has the largest share of its kinetic energy: 204 (×3, 70% F), 277 (×3, 100% F). In a polar crystal these are the transverse frequencies.", "Each element's frequency in cm⁻¹, if one of its atoms moved in every primitive cell, all in step, with the other atoms held, as a root mean square over sites and directions: Sr 112 and F 230. The root mean square of all the frequencies at Γ, with the three acoustic ones as zero, is 199 cm⁻¹."]}, "run_times": {"this_calculation": ["Our DFT code, B3LYP DFPT Γ-point phonons with their ground state (3 atoms, 6×6×6 k-mesh): 54 s on 16 vCPUs (Intel Xeon)."]}}